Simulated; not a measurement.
{"material": "La₂Sb on GaSb(001)", "family": "metallic compounds on III–V and II–VI semiconductors", "design": {"semiconductor": "GaSb", "face": "(001)", "contact": "La2Sb"}, "name": "La₂Sb on GaSb(001)", "semiconductor": "GaSb", "semiconductor_face": "(001)", "contact": "La2Sb", "contact_structure": "relaxed from COD 2106121", "contact_space_group": "I4/mmm", "spin": "none, so any magnetic order is left out", "terminating_element": null, "segregated_element": null, "method": "Periodic cells of alternating semiconductor and contact, each with two interfaces and its own orientation of the contact, which takes the strain. The learned potential PET-MAD chose each cell's endings and arrangement. Our DFT code then relaxed all but the semiconductor's middle in r²SCAN (PAW, 480 eV). A barrier joins r²SCAN's Fermi level to the bulk's HSE06 band edges through the electrostatic potential in that middle, with spin–orbit coupling in the valence edge. It and the interface energy are means of the cell's two interfaces. The interface energy is against the bulk semiconductor and the strained contact, whose strain energy is the learned potential's, at the chemical potentials given, which are in the middle of any range that is left free, and against the pure element for any added atoms. That with no reservoir has each cell at the potentials that favour it least, of those that the two crystals allow. A relaxation has settled once its forces are under 0.12 eV/Å and the next step promises under 0.03 eV, or once they are under 0.35 eV/Å and two steps have gained under 0.03 eV.", "check_against_measurements": {"summary": "This method failed its comparison with measurements on such contacts. Against 47 published barriers of cleanly laid contacts on III–V crystals, nearly all pure metals and two on an antimony-covered face, it was 0.30 eV off (root mean square), and 0.19 eV too low on average. The difference between two contacts on one crystal was 0.22 eV off, which is worse than the 0.17 eV of predicting none, though the difference between two semiconductors under one metal did beat that. These compounds, the ordered alloys and interface energies are unchecked. So these values are this method's, and aren't known to be a real contact's.", "properties": {}}, "notes": ["every interface is clean and at 0 K; the search lets the outer 3 to 4 Å of each crystal mix, which for a reactive metal can take up most or all of the contact, as that may be only 11 Å thick", "the search is short and can miss the lowest arrangement, and the barriers have no image lowering or band bending", "the k-mesh is shifted to leave out the zone's centre, so states at a band's very edge aren't sampled; a negative barrier means that the Fermi level lies in the band, and its size is rough", "VASP supplied the band edges' small steps from the k-mesh to the true extrema, and the spin–orbit shift"], "caution": "Some of these results are doubtful; see the notes after them.", "electron_barrier_eV": 0.17, "hole_barrier_eV": 0.37, "hse06_band_gap_eV": 0.54, "interface_energy_J_per_m2": -0.91, "interface_energy_with_no_reservoir_J_per_m2": -0.8, "values_are": "means over the cells", "cells_without_a_result": 0, "barrier_standard_error_eV": 0.27, "barrier_standard_error_is": "from the difference between a cell's two interfaces", "chemical_potentials_against_the_elements_eV": {"Ga": -0.23, "Sb": -0.23, "La": -1.51}, "cells": [{"contact_face": "(001)", "contact_strains_percent": [4.2, 4.2], "area_angstrom2": 94.0, "formula": "Ga40La33Sb61", "electron_barrier_eV": 0.16, "hole_barrier_eV": 0.37, "interface_energy_J_per_m2": -0.83, "rough_electron_barriers_at_the_semiconductors_upper_and_lower_faces_from_the_field_in_its_middle_eV": [0.62, -0.29], "k_mesh": [4, 4, 1], "largest_force_eV_per_angstrom": 0.09, "relaxation_settled": true, "thickest_mixed_layer_angstrom": 2.5, "contact_atoms": 49, "contact_atoms_over_3.6_angstrom_from_the_semiconductors": 28, "structure_from_the_learned_potential": {"lattice_angstrom": [[4.336, 8.672, 0.0], [-8.672, 4.336, 0.0], [2.099, -3.115, 44.738]], "species": ["La", "La", "La", "La", "Sb", "Sb", "Sb", "Sb", "La", "Sb", "Sb", "La", "Sb", "Sb", "La", "Sb", "La", "La", "Ga", "Ga", "Ga", "Ga", "Ga", "Sb", "Sb", "Sb", "Sb", "Sb", "Ga", "Ga", "Ga", "Ga", "Ga", "Sb", "Sb", "Sb", "Sb", "Sb", "Ga", "Ga", "Ga", "Ga", "Ga", "Sb", "Sb", "Sb", "Sb", "Sb", "Ga", "Ga", "Ga", "Ga", "Ga", "Sb", "Sb", "Sb", "Sb", "Sb", "Ga", "Ga", "Ga", "Ga", "Ga", "Sb", "Sb", "Sb", "Sb", "Sb", "Ga", "Ga", "Ga", "Ga", "Ga", "Sb", "Sb", "Sb", "Sb", "Sb", "Ga", "Ga", "Ga", "Ga", "Ga", "Sb", "Sb", "Sb", "Sb", "Sb", "Ga", "Ga", "Ga", "Ga", "Sb", "La", "La", "La", "Sb", "La", "Sb", "Sb", "Sb", "Ga", "Sb", "Sb", "Sb", "Sb", "La", "La", "La", "La", "La", "La", "La", "La", "Sb", "Sb", "Sb", "Sb", "La", "La", "La", "La", "La", "La", "La", "La", "Sb", "Sb", "Sb", "Sb", "La", "La", "La", "La"], "cartesian_positions_angstrom": [[-0.051, 6.155, -16.997], [-2.372, 1.768, -17.167], [-4.588, 8.095, -16.608], [-6.784, 3.981, -17.052], [-1.08, 9.198, -16.938], [-7.888, 7.339, -16.985], [-5.475, 11.541, -17.085], [-3.662, 4.874, -16.964], [-0.12, 4.432, -12.935], [-2.463, 10.922, -14.066], [2.16, 6.496, -14.125], [-0.109, 8.734, -13.436], [-6.624, 6.6, -14.018], [-2.051, 2.116, -13.988], [-4.349, 4.384, -13.704], [-2.287, 6.655, -14.136], [-8.706, 4.383, -12.631], [-4.438, 8.822, -12.657], [1.351, 6.576, -11.466], [-1.435, 10.908, -11.522], [-3.08, 2.187, -11.47], [-5.72, 6.364, -11.426], [-2.953, 6.414, -11.453], [-6.504, 8.656, -10.063], [2.139, 8.713, -10.056], [-6.478, 4.291, -9.978], [-2.161, 4.286, -10.081], [-2.141, 8.658, -10.112], [-8.692, 4.347, -8.417], [0.018, 4.298, -8.447], [-0.007, 8.649, -8.438], [-4.309, 8.733, -8.48], [-4.295, 4.339, -8.413], [-0.002, 10.828, -6.91], [-4.326, 6.541, -6.937], [-4.34, 10.854, -6.911], [-0.004, 2.165, -6.902], [-0.0, 6.478, -6.93], [2.168, 6.504, -5.366], [-2.168, 2.168, -5.366], [-2.168, 6.504, -5.366], [-2.168, 10.84, -5.366], [-6.504, 6.504, -5.366], [2.168, 8.672, -3.833], [-2.168, 4.336, -3.833], [-2.168, 8.672, -3.833], [-6.504, 4.336, -3.833], [-6.504, 8.672, -3.833], [-4.336, 8.672, -2.3], [0.0, 0.0, -2.3], [0.0, 4.336, -2.3], [0.0, 8.672, -2.3], [-4.336, 4.336, -2.3], [-4.336, 10.84, -0.766], [0.0, 2.168, -0.766], [0.0, 6.504, -0.766], [0.0, 10.84, -0.766], [-4.336, 6.504, -0.766], [-2.168, 6.504, 0.766], [-2.168, 10.84, 0.766], [-6.504, 6.504, 0.766], [2.168, 6.504, 0.766], [-2.168, 2.168, 0.766], [-2.168, 8.672, 2.3], [-6.504, 4.336, 2.3], [-6.504, 8.672, 2.3], [2.168, 8.672, 2.3], [-2.168, 4.336, 2.3], [0.0, 4.336, 3.833], [0.0, 8.672, 3.833], [-4.336, 4.336, 3.833], [-4.336, 8.672, 3.833], [0.0, 0.0, 3.833], [0.0, 6.504, 5.366], [0.0, 10.84, 5.366], [-4.336, 6.504, 5.366], [-4.336, 10.84, 5.366], [0.0, 2.168, 5.366], [-6.508, 6.602, 6.988], [2.182, 6.296, 6.956], [-2.182, 2.094, 6.853], [-2.158, 6.56, 6.841], [-2.18, 10.848, 6.925], [2.244, 8.557, 8.359], [-2.051, 4.324, 8.314], [-2.361, 8.658, 8.443], [-6.504, 4.388, 8.491], [-6.316, 8.646, 8.764], [-0.045, 9.0, 9.583], [-4.213, 5.599, 9.673], [-0.033, 0.73, 9.831], [-0.009, 3.602, 9.99], [-3.623, 2.754, 10.335], [-3.781, 8.382, 11.348], [-5.991, 4.05, 11.985], [0.797, 6.135, 12.069], [-4.753, 11.734, 12.066], [-1.296, 2.001, 12.361], [-0.435, 9.248, 12.296], [-6.673, 7.26, 12.434], [-2.446, 5.405, 12.424], [-4.528, 6.329, 13.869], [-3.538, 8.481, 15.338], [-5.701, 4.015, 15.338], [0.852, 6.242, 15.336], [-1.38, 1.857, 15.522], [-4.608, 11.666, 15.362], [-0.264, 9.461, 15.451], [-2.316, 5.08, 15.626], [-6.848, 7.348, 15.668], [-1.356, 1.861, 18.578], [-5.684, 4.034, 18.46], [0.838, 6.25, 18.456], [-3.507, 8.393, 18.461], [-0.274, 9.468, 19.064], [-4.588, 11.634, 18.967], [-2.424, 5.137, 19.028], [-6.754, 7.3, 19.12], [-1.375, 7.197, 21.604], [-5.635, 9.598, 21.59], [-3.487, 3.071, 21.613], [-7.893, 5.005, 21.603], [-2.535, 10.617, 21.584], [2.009, 8.306, 21.605], [-4.492, 6.148, 21.603], [-0.348, 4.12, 21.619], [-0.262, 9.471, 24.132], [-4.596, 11.644, 24.186], [-2.424, 5.121, 24.221], [-6.762, 7.307, 24.129], [-3.508, 8.35, 24.635], [0.797, 6.207, 24.763], [-5.647, 4.061, 24.704], [-1.346, 1.917, 24.734]]}, "structure_relaxed_in_r2scan": {"lattice_angstrom": [[4.336, 8.672, 0.0], [-8.672, 4.336, 0.0], [2.07, -3.157, 44.718]], "species": ["La", "La", "La", "La", "Sb", "Sb", "Sb", "Sb", "La", "Sb", "Sb", "La", "Sb", "Sb", "La", "Sb", "La", "La", "Ga", "Ga", "Ga", "Ga", "Ga", "Sb", "Sb", "Sb", "Sb", "Sb", "Ga", "Ga", "Ga", "Ga", "Ga", "Sb", "Sb", "Sb", "Sb", "Sb", "Ga", "Ga", "Ga", "Ga", "Ga", "Sb", "Sb", "Sb", "Sb", "Sb", "Ga", "Ga", "Ga", "Ga", "Ga", "Sb", "Sb", "Sb", "Sb", "Sb", "Ga", "Ga", "Ga", "Ga", "Ga", "Sb", "Sb", "Sb", "Sb", "Sb", "Ga", "Ga", "Ga", "Ga", "Ga", "Sb", "Sb", "Sb", "Sb", "Sb", "Ga", "Ga", "Ga", "Ga", "Ga", "Sb", "Sb", "Sb", "Sb", "Sb", "Ga", "Ga", "Ga", "Ga", "Sb", "La", "La", "La", "Sb", "La", "Sb", "Sb", "Sb", "Ga", "Sb", "Sb", "Sb", "Sb", "La", "La", "La", "La", "La", "La", "La", "La", "Sb", "Sb", "Sb", "Sb", "La", "La", "La", "La", "La", "La", "La", "La", "Sb", "Sb", "Sb", "Sb", "La", "La", "La", "La"], "cartesian_positions_angstrom": [[-0.056, 6.166, -16.925], [-2.315, 1.793, -17.151], [-4.515, 8.222, -16.571], [-6.751, 4.002, -17.055], [-1.071, 9.231, -16.888], [-7.854, 7.343, -16.921], [-5.44, 11.628, -16.996], [-3.605, 4.901, -16.942], [-0.108, 4.402, -12.951], [-2.463, 10.829, -14.115], [2.205, 6.445, -14.114], [-0.091, 8.686, -13.506], [-6.626, 6.594, -14.031], [-2.065, 2.124, -13.947], [-4.387, 4.34, -13.76], [-2.304, 6.616, -14.122], [-8.732, 4.327, -12.798], [-4.446, 8.787, -12.66], [1.292, 6.554, -11.42], [-1.475, 10.912, -11.527], [-3.119, 2.206, -11.449], [-5.725, 6.322, -11.409], [-2.952, 6.381, -11.442], [-6.536, 8.621, -10.064], [2.135, 8.716, -10.087], [-6.486, 4.272, -9.952], [-2.164, 4.272, -10.063], [-2.13, 8.654, -10.123], [-8.71, 4.352, -8.426], [0.006, 4.289, -8.435], [0.011, 8.639, -8.447], [-4.315, 8.759, -8.506], [-4.293, 4.338, -8.389], [0.0, 10.817, -6.908], [-4.331, 6.56, -6.944], [-4.349, 10.855, -6.9], [-0.002, 2.157, -6.886], [0.004, 6.482, -6.918], [2.168, 6.504, -5.366], [-2.168, 2.168, -5.366], [-2.168, 6.504, -5.366], [-2.168, 10.84, -5.366], [-6.504, 6.504, -5.366], [2.168, 8.672, -3.833], [-2.168, 4.336, -3.833], [-2.168, 8.672, -3.833], [-6.504, 4.336, -3.833], [-6.504, 8.672, -3.833], [-4.336, 8.672, -2.3], [0.0, 0.0, -2.3], [0.0, 4.336, -2.3], [0.0, 8.672, -2.3], [-4.336, 4.336, -2.3], [-4.336, 10.84, -0.766], [0.0, 2.168, -0.766], [0.0, 6.504, -0.766], [0.0, 10.84, -0.766], [-4.336, 6.504, -0.766], [-2.168, 6.504, 0.766], [-2.168, 10.84, 0.766], [-6.504, 6.504, 0.766], [2.168, 6.504, 0.766], [-2.168, 2.168, 0.766], [-2.168, 8.672, 2.3], [-6.504, 4.336, 2.3], [-6.504, 8.672, 2.3], [2.168, 8.672, 2.3], [-2.168, 4.336, 2.3], [0.0, 4.336, 3.833], [0.0, 8.672, 3.833], [-4.336, 4.336, 3.833], [-4.336, 8.672, 3.833], [0.0, 0.0, 3.833], [0.0, 6.504, 5.366], [0.0, 10.84, 5.366], [-4.336, 6.504, 5.366], [-4.336, 10.84, 5.366], [0.0, 2.168, 5.366], [-6.515, 6.595, 6.971], [2.175, 6.296, 6.944], [-2.178, 2.105, 6.864], [-2.16, 6.554, 6.843], [-2.18, 10.861, 6.928], [2.278, 8.549, 8.345], [-2.007, 4.333, 8.34], [-2.344, 8.66, 8.424], [-6.461, 4.391, 8.479], [-6.3, 8.637, 8.73], [-0.02, 9.023, 9.541], [-4.168, 5.641, 9.663], [0.012, 0.694, 9.833], [0.058, 3.528, 9.968], [-3.652, 2.767, 10.338], [-3.82, 8.467, 11.29], [-5.976, 4.098, 12.079], [0.788, 6.134, 12.113], [-4.747, 11.736, 12.053], [-1.287, 2.021, 12.351], [-0.414, 9.322, 12.277], [-6.705, 7.315, 12.37], [-2.434, 5.479, 12.396], [-4.492, 6.42, 13.81], [-3.542, 8.48, 15.365], [-5.761, 3.949, 15.412], [0.824, 6.218, 15.352], [-1.378, 1.849, 15.526], [-4.626, 11.662, 15.387], [-0.283, 9.474, 15.485], [-2.442, 5.077, 15.629], [-6.778, 7.283, 15.646], [-1.351, 1.871, 18.61], [-5.693, 4.011, 18.503], [0.818, 6.227, 18.496], [-3.499, 8.386, 18.486], [-0.262, 9.454, 19.168], [-4.612, 11.624, 19.021], [-2.418, 5.15, 19.07], [-6.764, 7.306, 19.192], [-1.384, 7.167, 21.629], [-5.63, 9.606, 21.606], [-3.443, 3.111, 21.622], [-7.918, 4.984, 21.598], [-2.564, 10.616, 21.595], [2.054, 8.309, 21.608], [-4.492, 6.156, 21.626], [-0.386, 4.117, 21.638], [-0.264, 9.473, 24.07], [-4.599, 11.645, 24.164], [-2.425, 5.125, 24.204], [-6.771, 7.303, 24.084], [-3.527, 8.341, 24.651], [0.789, 6.224, 24.744], [-5.65, 4.059, 24.687], [-1.344, 1.913, 24.706]]}}, {"contact_face": "(001)", "contact_strains_percent": [-6.8, -6.8], "area_angstrom2": 37.6, "formula": "Ga14La15Sb24", "electron_barrier_eV": 0.17, "hole_barrier_eV": 0.36, "interface_energy_J_per_m2": -0.99, "rough_electron_barriers_at_the_semiconductors_upper_and_lower_faces_from_the_field_in_its_middle_eV": [0.48, -0.14], "k_mesh": [4, 4, 1], "largest_force_eV_per_angstrom": 0.088, "relaxation_settled": true, "thickest_mixed_layer_angstrom": 2.5, "contact_atoms": 23, "contact_atoms_over_3.6_angstrom_from_the_semiconductors": 16, "structure_from_the_learned_potential": {"lattice_angstrom": [[4.336, 4.336, 0.0], [-4.336, 4.336, 0.0], [-2.942, -0.005, 41.774]], "species": ["Sb", "Sb", "La", "La", "Sb", "Sb", "Ga", "Ga", "Sb", "Sb", "Ga", "Ga", "Sb", "Sb", "Ga", "Ga", "Sb", "Sb", "Ga", "Ga", "Sb", "Sb", "Ga", "Ga", "Sb", "Sb", "Ga", "Ga", "Sb", "Sb", "La", "Ga", "Ga", "Sb", "Sb", "La", "La", "Sb", "Sb", "La", "La", "Sb", "Sb", "La", "La", "La", "La", "Sb", "Sb", "La", "La", "La", "La"], "cartesian_positions_angstrom": [[-0.001, 8.675, -13.775], [-0.001, 4.339, -13.775], [-0.002, 2.178, -11.139], [-0.002, 6.514, -11.139], [2.167, 4.341, -10.08], [-2.169, 4.342, -10.08], [-4.334, 4.339, -8.424], [0.002, 4.339, -8.424], [0.001, 2.17, -6.909], [0.0, 6.506, -6.909], [-2.168, 2.168, -5.366], [2.168, 2.168, -5.366], [-2.168, 4.336, -3.833], [2.168, 4.336, -3.833], [0.0, 0.0, -2.3], [0.0, 4.336, -2.3], [0.0, 2.168, -0.766], [0.0, 6.504, -0.766], [-2.168, 2.168, 0.766], [2.168, 2.168, 0.766], [-2.168, 4.336, 2.3], [2.168, 4.336, 2.3], [0.0, 0.0, 3.833], [0.0, 4.336, 3.833], [0.0, 2.168, 5.366], [0.0, 6.504, 5.366], [-2.194, 2.166, 6.912], [2.19, 2.167, 6.898], [2.162, 4.321, 8.499], [-2.177, 4.348, 8.498], [-0.042, 2.17, 9.735], [-0.007, 5.25, 10.189], [-0.002, 7.759, 10.175], [2.17, 2.163, 12.201], [-2.204, 2.166, 12.254], [0.0, 4.352, 13.378], [-0.003, -0.018, 13.374], [-1.727, 2.168, 15.176], [-1.873, 6.504, 15.106], [-2.938, 4.336, 17.379], [1.397, 4.336, 17.379], [-0.781, 6.503, 18.551], [-0.781, 2.166, 18.57], [3.562, 4.339, 21.066], [-0.774, 4.344, 21.066], [1.392, 6.497, 21.066], [1.397, 2.161, 21.067], [-0.775, 6.505, 23.66], [-0.776, 2.169, 23.658], [-2.942, 4.338, 24.575], [1.395, 4.338, 24.575], [-0.773, 6.501, 27.051], [-0.773, 2.165, 27.05]]}, "structure_relaxed_in_r2scan": {"lattice_angstrom": [[4.336, 4.336, 0.0], [-4.336, 4.336, 0.0], [-3.661, 0.009, 41.816]], "species": ["Sb", "Sb", "La", "La", "Sb", "Sb", "Ga", "Ga", "Sb", "Sb", "Ga", "Ga", "Sb", "Sb", "Ga", "Ga", "Sb", "Sb", "Ga", "Ga", "Sb", "Sb", "Ga", "Ga", "Sb", "Sb", "Ga", "Ga", "Sb", "Sb", "La", "Ga", "Ga", "Sb", "Sb", "La", "La", "Sb", "Sb", "La", "La", "Sb", "Sb", "La", "La", "La", "La", "Sb", "Sb", "La", "La", "La", "La"], "cartesian_positions_angstrom": [[-0.111, 8.68, -13.72], [0.106, 4.344, -13.72], [0.001, 2.168, -11.278], [-0.002, 6.504, -11.278], [2.167, 4.337, -10.071], [-2.169, 4.335, -10.066], [-4.339, 4.336, -8.413], [0.002, 4.336, -8.413], [0.0, 2.168, -6.905], [-0.0, 6.504, -6.905], [-2.168, 2.168, -5.366], [2.168, 2.168, -5.366], [-2.168, 4.336, -3.833], [2.168, 4.336, -3.833], [0.0, 0.0, -2.3], [0.0, 4.336, -2.3], [0.0, 2.168, -0.766], [0.0, 6.504, -0.766], [-2.168, 2.168, 0.766], [2.168, 2.168, 0.766], [-2.168, 4.336, 2.3], [2.168, 4.336, 2.3], [0.0, 0.0, 3.833], [0.0, 4.336, 3.833], [0.0, 2.168, 5.366], [0.0, 6.504, 5.366], [-2.194, 2.169, 6.898], [2.197, 2.169, 6.899], [2.131, 4.336, 8.488], [-2.205, 4.337, 8.489], [-0.017, 2.169, 9.734], [-0.074, 5.243, 10.187], [-0.074, 7.769, 10.186], [2.198, 2.17, 12.122], [-2.191, 2.17, 12.215], [0.022, 4.35, 13.317], [0.022, -0.01, 13.318], [-1.897, 2.171, 15.14], [-1.987, 6.504, 15.039], [-3.706, 4.34, 17.057], [0.635, 4.332, 17.052], [-1.527, 6.502, 18.307], [-1.52, 2.171, 18.426], [2.824, 4.233, 20.67], [-1.498, 4.442, 20.691], [0.541, 6.516, 21.237], [0.788, 2.145, 21.23], [-1.504, 6.434, 23.686], [-1.5, 2.252, 23.571], [-3.759, 4.34, 24.639], [0.758, 4.341, 24.638], [-1.496, 6.65, 27.03], [-1.496, 2.063, 26.981]]}}], "notes_on_the_results": {"notes": ["at electron barriers under 0.20 eV the Fermi level is inside r²SCAN's own conduction band, whose electrons may hold the barrier up", "at hole barriers under −0.07 eV the Fermi level is inside r²SCAN's own valence band, whose holes may hold the barrier up", "in all of its cells the two crystals have mixed, so the interface isn't abrupt: the barrier there is that of the mixed layer found, and not of the contact's own crystal and face, and the interface energy includes the heat of that reaction, as far as this thin cell and short search let it go", "the search could add or remove atoms at the chemical potentials given, as if from a reservoir, and the interface energy includes what that gained; had the two crystals been their only source, with pure elements left over, the same cells would give −0.80 J/m², or less if those elements reacted in turn", "the calculated gap is 0.2 to 0.4 eV narrower than the measured one"]}, "run_times": ["structure search with the learned potential PET-MAD, 2 runs (53 to 134 atoms): 417 to 730 s each on 16 vCPUs (AMD EPYC).", "r²SCAN relaxation in our DFT code, 2 runs (53 to 134 atoms): 199 to 218 s each on 16 vCPUs (AMD EPYC, Intel Xeon).", "r²SCAN single point in our DFT code (134 atoms): 1,103 s on 60 vCPUs (AMD EPYC).", "r²SCAN single point in our DFT code (53 atoms): 42 s on 16 vCPUs (AMD EPYC)."]}